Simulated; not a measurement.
{"material": "a (110) superlattice of rutile TiO₂ and ZrO₂, with 1 and 3 planes of cations in turn, stress-free", "wanted": "its permittivity, soft modes and gap, as a capacitor's dielectric", "series": ["a (110) superlattice of rutile TiO₂ and another oxide, with 1 and 3 planes of cations in turn, stress-free: that oxide changes", "a (110) superlattice of rutile TiO₂ and ZrO₂, stress-free: the number of planes of each changes", "a (hkl) superlattice of rutile TiO₂ and ZrO₂, with 1 and 3 planes of cations in turn, stress-free: the layers' plane changes"], "method": "Plane-wave PAW DFT in VASP 6.6.1 (a patched build, r10 and r13), at 0 K and without spin, in a neutral periodic cell, Ti₄Zr₁₂O₃₂. It has a cutoff of 600 eV, mostly the GW potentials, a correction for Pulay stress, and 6 k-points, moved a quarter of a step off Γ. The learned potential PET-MAD searched for distortions from 34 shaken starts, and PBEsol relaxed its lowest 3 minima and went on from the lowest. Each functional relaxed the atoms and the lattice itself, and went on downhill wherever a vibration at Γ was unstable, alone or with a strain, whose stiffness was taken from the learned potential. So only distortions with this cell's period were tried. Force constants are by central differences: along all 141 directions in PBEsol, and along the soft and polar ones (22 in r²SCAN+rVV10 and 28 in the LDA) in the others, with PBEsol's between the rest. Optical permittivities and Born charges are by perturbation theory, which VASP doesn't have for meta-GGAs. So each permittivity that is labelled r²SCAN+rVV10 has that functional's structure and forces, but PBEsol's optical part and Born charges on that structure. For fields of 1 MV/cm, the atoms are relaxed at fixed strain under the field's forces on their zero-field Born charges, with the symmetry that the field leaves. Gaps are on a finer mesh through Γ. A hybrid's is for the r²SCAN+rVV10 structure, as PBEsol's gap there plus the hybrid's change from it on a coarse mesh. The dielectric-dependent hybrid is PBE0 with its share of exact exchange set to 1 over PBEsol's mean optical permittivity there. In the LDA the force constants and the relaxations in a field have a real-space grid twice as fine as the structure's, since the force on Zr is sensitive to it.", "definitions": "Permittivities are relative and at fixed strain, for one domain with classical ions at 0 K, and have no part from moving walls, hopping defects or carriers. a, b and c are the conventional axes of the ideal rutile structure, as this cell deforms them. Where it shears them, values along a, b and c are along the three perpendicular directions that lie nearest to them. A mean is a third of the trace. A numerical range is for every force constant being 0.1 eV/Å² stiffer or softer, and a permittivity is given as over a value where a direction that carries a dipole is too flat to resolve. The permittivity between two fields is the change in electric displacement over the change in field, each applied to the relaxed cell. An axis's soft mode is the lowest transverse vibration that gives at least a tenth of the ions' permittivity along it, or else the one that gives most. Where several give about a tenth, a slight change in the forces can change which that is. A negative frequency is an imaginary one. A polar distortion is one that allows a polarisation which the ions on their ideal sites wouldn't, and may be only a dopant's off-centring. Shifts are from the nearest ideal sites, less the anions' mean shift. Their polarisation has no part from the electrons, and includes that of the atoms that move around a dopant or vacancy, which isn't ferroelectricity. Space groups hold within 0.012 Å, and coordinations are Hoppe's effective ones. A cell's framework is the bonds of the cations on Ti's sites, up to 1.3 times each one's mean length. The cell counts as its phase while it keeps most of the ideal framework's bonds, gains few others, and keeps roughly its shape, so it may be tilted, distorted, or rebuilt around a dopant.", "known_errors": ["Against measurements, where the first method is judged by marks that were set beforehand. In these checks alone, a cell with any polar distortion counts as having a 1/ε of 0, since none of the measured crystals is ferroelectric.", "1/ε of rutile, anatase, SnO₂ and GeO₂ at room temperature, in r²SCAN+rVV10, PBEsol and the LDA: 7 values are off by a mean 27%, 31% and 21%, or with signs −23%, −31% and −19% (mark 20%). That misses.", "1/ε of rutile, titanates and BaZrO₃ under 50 K, in r²SCAN+rVV10, PBEsol and the LDA: 6 values are off by a mean 32%, 49% and 31%, or with signs −27%, −49% and −2.7% (mark 20%). That misses.", "1/ε between undoped oxides or their axes, in r²SCAN+rVV10, PBEsol and the LDA: 20 changes are off by 23%, 24% and 26% of their mean size (mark 50%); the sign is right in 20, 20 and 20 of 20 (mark 80%). That passes. Scored again afterwards, with each polar cell's own permittivity: 20 changes are off by 24%, 26% and 26% of their mean size; the sign is right in 20, 19 and 20 of 20.", "SrTiO₃'s permittivity between ±1 MV/cm at room temperature, from a fit that is probably extrapolated, and which of two directions in rutile a field lowers more, in r²SCAN+rVV10, PBEsol and the LDA: 1 value is off by 39%, 54% and 17%, or with signs 39%, 54% and 17% (mark 30%); the sign is right in 1, 1 and 1 of 1 (mark 100%). That misses.", "Undoped oxides' soft modes at room temperature, in r²SCAN+rVV10, PBEsol and the LDA: 11 values are off by a mean 17%, 27% and 15%, or with signs −14%, −27% and −9% (mark 15%). That misses.", "Undoped oxides' lattice constants at room temperature, in r²SCAN+rVV10, PBEsol and the LDA: 12 values are off by a mean 0.2%, 0.3% and 1.2%, or with signs −0.2%, −0.3% and −1.2% (mark 0.5%). That passes.", "Undoped oxides' optical permittivity, which for the first method is PBEsol's on its structure, in r²SCAN+rVV10, PBEsol and the LDA: 7 values are off by a mean 15%, 16% and 15%, or with signs 15%, 16% and 15% (mark 10%). That misses.", "Undoped oxides' gaps, mostly optical ones, in HSE06, the dielectric-dependent hybrid, r²SCAN+rVV10, PBEsol and the LDA: 18 values are off by a mean 8%, 6%, 29%, 42% and 40%, or with signs −2.6%, 3.0%, −29%, −42% and −40% (mark 10%); 11 changes are off by 38%, 20%, 38%, 48% and 43% of their mean size (mark 50%); the sign is right in 10, 11, 10, 9 and 10 of 11 (mark 80%). That passes.", "No superlattice has a check against measurements.", "Undoped rutile TiO₂ is much too soft here. Its permittivity in r²SCAN+rVV10 is about 270 along a and 440 along c, against a measured 90 and 167 at room temperature, and 115 and 251 at 4 K (Samara and Peercy). So it probably turns polar too readily with strain or dopants. In PBEsol even the stress-free crystal distorts, by its vibration at (½, ½, ¼), which the real one doesn't.", "A ferroelectric cell's permittivity is that of one frozen domain. So a dopant or strain that makes it more polar can lower it here, and yet raise it at room temperature, by bringing the Curie point nearer. No such permittivity has a check against measurements.", "A finer k-mesh moved a soft mode's force constant by up to 0.1 eV/Å² in rutile, anatase and SrTiO₃, which is about 3% of a permittivity of 100, and 30% of one of 1,000. Equivalent axes can differ by as much. Four cases were repeated whole on finer meshes, which moved their gaps by under 1%.", "In the first 63 repeats in Quantum ESPRESSO, with other potentials, PBEsol's 1/ε differed by a median 3%. Soft crystals differed more: KTaO₃'s permittivity was about 330 here and 2,500 there, and BaO's 109 and 75.", "The learned potential slightly favours polar forms. Of the first 135 cells that were searched again from another seed, two ended lower, by 1 and 4 meV per formula unit. "], "doubts": ["Some of these results are doubtful; see the notes after them."], "static_permittivity_normal_to_the_layers": {"r²SCAN+rVV10": 39.4, "PBEsol": 43.3, "LDA": 39.7}, "static_permittivity_along_a_b_c": {"r²SCAN+rVV10": [37.2, 37.2, 32.4], "PBEsol": [40.0, 40.0, 33.5], "LDA": [37.5, 37.5, 34.9]}, "mean_static_permittivity": {"r²SCAN+rVV10": 35.6, "PBEsol": 37.8, "LDA": 36.7}, "principal_static_permittivities": {"r²SCAN+rVV10": [32.1, 35.3, 39.4], "PBEsol": [33.4, 36.8, 43.3], "LDA": [33.4, 36.9, 39.7]}, "optical_permittivity_along_a_b_c": {"PBEsol on the r²SCAN+rVV10 structure": [5.23, 5.23, 5.77], "PBEsol": [5.21, 5.21, 5.75], "LDA": [5.24, 5.24, 5.82]}, "normal to the layers": {"static_permittivity's_numerical_range": {"r²SCAN+rVV10": [38.7, 40.2], "PBEsol": [42.4, 44.3], "LDA": [38.9, 40.5]}, "permittivity_between_fields_of_±1_MV_per_cm": {"r²SCAN+rVV10": 39.0, "PBEsol": 42.9, "LDA": 39.6}, "polarisation_gained_in_each_field_uC_per_cm2": {"r²SCAN+rVV10": [3.37, 3.37], "PBEsol": [3.71, 3.71], "LDA": [3.42, 3.42]}, "energy_stored_in_each_field_J_per_cm3": {"r²SCAN+rVV10": [1.67, 1.67], "PBEsol": [1.84, 1.84], "LDA": [1.7, 1.7]}}, "soft_mode_along_a_b_c_per_cm": {"r²SCAN+rVV10": [179, 179, 266], "PBEsol": [166, 166, 257], "LDA": [177, 177, 252]}, "its_share_of_the_ions'_permittivity": {"r²SCAN+rVV10": [0.2, 0.2, 0.16], "PBEsol": [0.23, 0.23, 0.11], "LDA": [0.27, 0.27, 0.32]}, "the_cell's_lowest_and_highest_optical_vibration_per_cm": {"PBEsol": [42, 792]}, "gap_eV": {"r²SCAN+rVV10": 3.02, "PBEsol": 2.65, "LDA": 2.6, "HSE06": 4.23, "dielectric-dependent hybrid": 4.36}, "dielectric-dependent_hybrid's_share_of_exact_exchange": 0.185, "space_group": {"r²SCAN+rVV10": "Pm, with a polar distortion", "PBEsol": "Pm, with a polar distortion", "LDA": "Pm, with a polar distortion"}, "a_b_c_A": {"r²SCAN+rVV10": [4.804, 4.804, 3.21], "PBEsol": [4.804, 4.804, 3.198], "LDA": [4.764, 4.764, 3.177]}, "angles_deg": {"r²SCAN+rVV10": [90.3, 89.7, 90.7], "PBEsol": [90.3, 89.7, 90.7], "LDA": [90.3, 89.7, 90.7]}, "volume_per_formula_unit_A3": {"r²SCAN+rVV10": 37.03, "PBEsol": 36.89, "LDA": 36.05}, "mean_polar_shift_of_Ti_along_a_b_c_A": {"r²SCAN+rVV10": [0.126, -0.126, 0.03], "PBEsol": [0.124, -0.124, 0.03], "LDA": [0.129, -0.129, 0.051]}, "polarisation_of_the_ions'_shifts_by_formal_charges_uC_per_cm2": {"r²SCAN+rVV10": 8.5, "PBEsol": 8.9, "LDA": 9.0}, "what_explains_them_in_r²SCAN+rVV10": {"by_element": {"Ti": {"mean_bond_A": 1.914, "shortest_bond_A": 1.785, "coordination": 4.3, "largest_shift_A": 0.31, "mean_PBEsol_born_charge_along_a_b_c_e": [5.05, 5.05, 5.66]}, "Zr": {"mean_bond_A": 2.092, "shortest_bond_A": 2.082, "coordination": 6.0, "largest_shift_A": 0.09, "mean_PBEsol_born_charge_along_a_b_c_e": [5.71, 5.71, 6.47]}, "O": {"largest_shift_A": 0.15, "mean_PBEsol_born_charge_along_a_b_c_e": [-2.77, -2.77, -3.14]}}, "framework's_bonds": {"ideal": 96, "lost": 2, "new": 0}, "valence_edge": {"over_the_mean_potential_at_the_oxygen_cores_eV": 122.3, "elements'_shares": {"O": 0.99}}, "conduction_edge": {"over_the_mean_potential_at_the_oxygen_cores_eV": 125.32, "elements'_shares": {"Ti": 0.86, "O": 0.09, "Zr": 0.05}}}, "changes": {"from": "rutile TiO₂, stress-free", "1000 over the mean static permittivity": {"r²SCAN+rVV10": 25.0, "PBEsol": 24.3, "LDA": 23.2, "methods_agree_on_the_sign": "yes"}, "the gap, in eV": {"r²SCAN+rVV10": 0.81, "PBEsol": 0.78, "LDA": 0.76, "HSE06": 0.83, "dielectric-dependent hybrid": 1.36, "methods_agree_on_the_sign": "yes"}}, "r²SCAN+rVV10_structure": {"cell_A": [[0.017, -0.017, 6.42], [4.833, -4.833, 0.026], [9.55, 9.55, 0.0]], "fractional_positions": {"Ti": "0.2167 0.5277 0.0000; 0.7167 0.5277 0.0000; 0.0409 0.0199 0.0000; 0.5409 0.0199 0.0000", "Zr": "0.2519 0.9980 0.2434; 0.7519 0.9980 0.2434; 0.9999 0.4977 0.2456; 0.2506 0.4988 0.5000; 0.4999 0.4977 0.2456; 0.7506 0.4988 0.5000; 0.0010 0.9987 0.5000; 0.2519 0.9980 0.7566; 0.5010 0.9987 0.5000; 0.7519 0.9980 0.7566; 0.9999 0.4977 0.7544; 0.4999 0.4977 0.7544", "O": "0.9981 0.5004 0.0909; 0.2554 0.1846 0.0000; 0.2265 0.7957 0.0000; 0.4981 0.5004 0.0909; 0.7554 0.1846 0.0000; 0.7265 0.7957 0.0000; 0.0012 0.9994 0.1427; 0.0014 0.9981 0.3433; 0.2512 0.3029 0.2458; 0.5012 0.9994 0.1427; 0.5014 0.9981 0.3433; 0.7512 0.3029 0.2458; 0.2491 0.6933 0.2455; 0.7491 0.6933 0.2455; 0.0005 0.4988 0.4009; 0.0005 0.4988 0.5991; 0.2500 0.1933 0.5000; 0.2520 0.8041 0.5000; 0.5005 0.4988 0.4009; 0.5005 0.4988 0.5991; 0.7500 0.1933 0.5000; 0.7520 0.8041 0.5000; 0.0014 0.9981 0.6567; 0.0012 0.9994 0.8573; 0.2512 0.3029 0.7542; 0.5014 0.9981 0.6567; 0.5012 0.9994 0.8573; 0.7512 0.3029 0.7542; 0.2491 0.6933 0.7545; 0.7491 0.6933 0.7545; 0.9981 0.5004 0.9091; 0.4981 0.5004 0.9091"}}, "notes_on_the_results": {"doubts": ["In r²SCAN+rVV10, PBEsol and the LDA the cell is polar, so its permittivity may be a frozen ferroelectric's, and far from that at room temperature."]}, "run_times": ["a search with the learned potential PET-MAD (48 atoms): 225 s on 16 vCPUs (AMD EPYC).", "PBEsol relaxation in VASP, 5 runs (48 atoms): 319 to 1,236 s each on 32 vCPUs (AMD EPYC).", "PBEsol forces on displaced atoms in VASP, 6 runs (48 atoms): 1,111 to 2,445 s each on 32 vCPUs (AMD EPYC, Intel Xeon).", "r²SCAN+rVV10 relaxation in VASP (48 atoms): 1,699 s on 32 vCPUs (AMD EPYC).", "PBEsol permittivity and Born charges by perturbation theory in VASP, 2 runs (48 atoms): 2,920 to 3,072 s each on 32 vCPUs (AMD EPYC).", "r²SCAN+rVV10 forces on displaced atoms in VASP, 4 runs (48 atoms): 1,042 to 1,731 s each on 32 vCPUs (AMD EPYC).", "LDA relaxation in VASP (48 atoms): 470 s on 32 vCPUs (Intel Xeon).", "LDA forces on displaced atoms in VASP, 6 runs (48 atoms): 528 to 1,502 s each on 32 vCPUs (AMD EPYC, Intel Xeon).", "r²SCAN+rVV10 relaxation under constant forces in VASP (48 atoms): 917 s on 32 vCPUs (Intel Xeon).", "r²SCAN+rVV10 levels on a fine mesh in VASP (48 atoms): 905 s on 32 vCPUs (AMD EPYC).", "PBEsol relaxation under constant forces in VASP (48 atoms): 450 s on 32 vCPUs (AMD EPYC).", "PBEsol levels on a fine mesh in VASP, 2 runs (48 atoms): 266 to 605 s each on 32 vCPUs (AMD EPYC, Intel Xeon).", "LDA permittivity and Born charges by perturbation theory in VASP (48 atoms): 2,645 s on 32 vCPUs (AMD EPYC).", "LDA relaxation under constant forces in VASP (48 atoms): 407 s on 32 vCPUs (Intel Xeon).", "LDA levels on a fine mesh in VASP (48 atoms): 503 s on 32 vCPUs (AMD EPYC).", "HSE06 single point in VASP (48 atoms): 1,116 s on 32 vCPUs (Intel Xeon).", "dielectric-dependent hybrid single point in VASP (48 atoms): 1,064 s on 32 vCPUs (AMD EPYC)."]}